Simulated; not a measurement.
{"material": "amorphous Nb₁O₁.₅₂N₀.₆₅ on 4H-SiC", "family": "amorphous insulators on GaN and silicon carbide", "design": {"channel": "4H-SiC", "host": "Nb", "guest": null, "share": 0.1, "nitrogen": 0.3}, "what": "one periodic stack of amorphous Nb₁O₁.₅₂N₀.₆₅ and 4H-SiC(0001), with two interfaces", "formula": "Nb31C120H24N23O55Si120", "method": "Quenched from the melt with the learned potential PET-MAD, and partly relaxed in r²SCAN with the channel's inner planes held. The barriers use this stack's line-up, HSE06 edges for the channel, and dielectric-dependent PBE0 edges for the vibrating glass. The channel is two mirrored halves, whose backs are capped with hydrogen and face each other across a gap.", "check_against_measurements": {"summary": "Barriers for holes were compared with 18 photoemission values from three groups, mostly of simple oxides on GaN. A change of insulator within one group's values was 0.63 eV off, against 1.03 eV for predicting no change, but among the metal oxides alone it was hardly better than predicting no change. Barriers for electrons failed the same check (1.6 eV off, no better than no change), and oxynitrides, the interface's own dipole and the other properties are unchecked.", "properties": {"barrier for holes": {"bar": "missed, with an error in a change of 0.63 eV, where 0.5 was allowed and predicting no change gives 1.03", "least_change_taken_as_resolved": "0.65 eV"}}, "failed": {"barrier for electrons": "an error in a change of 1.63 eV, against a bar of 0.50 and 1.60 for predicting no change"}}, "known_limit": "Against 12 measured cases on GaN and SiC, ten of this method's conduction edges were within about 0.8 eV, as often high as low. MgO's was about 3 eV too low, and that of an oxide of Al and Ti 1.5 eV too high. So a change in the barrier for electrons between insulators was no better than predicting none.", "caveats": ["By our own rule, a cell is partly crystallised if its cations' strongest Bragg peak is over half a perfect crystal's. Glassy ones have 0.15 to 0.4 of it, and some lie between.", "The hybrid's gaps of these glasses can miss those of real films by about 2 eV either way. Silica's is 9.9 eV against a measured 8.9 (Afanas'ev and Stesmans, 2000), and MgO's barriers on GaN are 2.3 eV for holes and 0.1 for electrons, against a measured 1.2 and 2.8 (Supardan and colleagues, 2019)."], "quench_ps": 13.8, "partly_crystallised": false, "strongest_bragg_peak_of_the_cations": 0.353, "barriers_ev": {"electrons": -0.11, "holes": 0.577}, "r2scan_gap_at_one_k_point_ev": 1.309, "largest_force_left_ev_angstrom": 0.093, "structure_from_learned_potential": {"lattice_angstrom": [[9.228, 5.328, 0.0], [-9.228, 5.328, 0.0], [0.0, 0.0, 49.519]], "sites_fractional": [["Si", 0.9962, 0.5042, 0.553], ["Si", 0.1619, 0.835, 0.5538], ["Si", 0.996, 0.0043, 0.5539], ["Si", 0.1641, 0.3352, 0.553], ["Si", 0.3298, 0.6686, 0.5523], ["Si", 0.3309, 0.1677, 0.5524], ["Si", 0.4975, 0.503, 0.553], ["Si", 0.6589, 0.8315, 0.5552], ["Si", 0.4997, 0.003, 0.5543], ["Si", 0.6658, 0.3389, 0.5533], ["Si", 0.8296, 0.6701, 0.5543], ["Si", 0.8329, 0.1711, 0.5533], ["C", 0.1636, 0.6696, 0.5409], ["C", 0.331, 0.0002, 0.5415], ["C", 0.1642, 0.1677, 0.5406], ["C", 0.3307, 0.5014, 0.5405], ["C", 0.4971, 0.8358, 0.5408], ["C", 0.4977, 0.3353, 0.5409], ["C", 0.6646, 0.6692, 0.5409], ["C", 0.8279, 0.0007, 0.5419], ["C", 0.6658, 0.1708, 0.5414], ["C", 0.8307, 0.5044, 0.5403], ["C", 0.9966, 0.8369, 0.5416], ["C", 0.9985, 0.3373, 0.5405], ["Si", 0.1661, 0.6673, 0.5025], ["Si", 0.3329, 0.9995, 0.5028], ["Si", 0.1661, 0.1665, 0.5025], ["Si", 0.333, 0.5002, 0.5024], ["Si", 0.4999, 0.834, 0.5028], ["Si", 0.4999, 0.3339, 0.5025], ["Si", 0.6666, 0.6673, 0.5028], ["Si", 0.832, 0.9997, 0.5031], ["Si", 0.6667, 0.1673, 0.5028], ["Si", 0.8327, 0.5008, 0.5025], ["Si", 0.9991, 0.8339, 0.5029], ["Si", 0.9996, 0.334, 0.5025], ["C", 0.1667, 0.5, 0.49], ["C", 0.3333, 0.8333, 0.49], ["C", 0.1667, 1.0, 0.49], ["C", 0.3333, 0.3333, 0.49], ["C", 0.5, 0.6667, 0.49], ["C", 0.5, 0.1667, 0.49], ["C", 0.6667, 0.5, 0.49], ["C", 0.8333, 0.8333, 0.49], ["C", 0.6667, 1.0, 0.49], ["C", 0.8333, 0.3333, 0.49], ["C", 0.0, 0.6667, 0.49], ["C", 0.0, 0.1667, 0.49], ["Si", 0.1667, 0.5, 0.4517], ["Si", 0.3333, 0.8333, 0.4517], ["Si", 0.1667, 1.0, 0.4517], ["Si", 0.3333, 0.3333, 0.4517], ["Si", 0.5, 0.6667, 0.4517], ["Si", 0.5, 0.1667, 0.4517], ["Si", 0.6667, 0.5, 0.4517], ["Si", 0.8333, 0.8333, 0.4517], ["Si", 0.6667, 1.0, 0.4517], ["Si", 0.8333, 0.3333, 0.4517], ["Si", 0.0, 0.6667, 0.4517], ["Si", 0.0, 0.1667, 0.4517], ["C", 0.1667, 0.6667, 0.439], ["C", 0.3333, 0.0, 0.439], ["C", 0.1667, 0.1667, 0.439], ["C", 0.3333, 0.5, 0.439], ["C", 0.5, 0.8333, 0.439], ["C", 0.5, 0.3333, 0.439], ["C", 0.6667, 0.6667, 0.439], ["C", 0.8333, 0.0, 0.439], ["C", 0.6667, 0.1667, 0.439], ["C", 0.8333, 0.5, 0.439], ["C", 0.0, 0.8333, 0.439], ["C", 0.0, 0.3333, 0.439], ["Si", 0.1667, 0.6667, 0.4009], ["Si", 0.3333, 0.0, 0.4009], ["Si", 0.1667, 0.1667, 0.4009], ["Si", 0.3333, 0.5, 0.4009], ["Si", 0.5, 0.8333, 0.4009], ["Si", 0.5, 0.3333, 0.4009], ["Si", 0.6667, 0.6667, 0.4009], ["Si", 0.8333, 0.0, 0.4009], ["Si", 0.6667, 0.1667, 0.4009], ["Si", 0.8333, 0.5, 0.4009], ["Si", 0.0, 0.8333, 0.4009], ["Si", 0.0, 0.3333, 0.4009], ["C", 1.0, 0.5, 0.3883], ["C", 0.1667, 0.8333, 0.3883], ["C", 0.0, 0.0, 0.3883], ["C", 0.1667, 0.3333, 0.3883], ["C", 0.3333, 0.6667, 0.3883], ["C", 0.3333, 0.1667, 0.3883], ["C", 0.5, 0.5, 0.3883], ["C", 0.6667, 0.8333, 0.3883], ["C", 0.5, 1.0, 0.3883], ["C", 0.6667, 0.3333, 0.3883], ["C", 0.8333, 0.6667, 0.3883], ["C", 0.8333, 0.1667, 0.3883], ["Si", 1.0, 0.5, 0.35], ["Si", 0.1667, 0.8333, 0.35], ["Si", 0.0, 0.0, 0.35], ["Si", 0.1667, 0.3333, 0.35], ["Si", 0.3333, 0.6667, 0.35], ["Si", 0.3333, 0.1667, 0.35], ["Si", 0.5, 0.5, 0.35], ["Si", 0.6667, 0.8333, 0.35], ["Si", 0.5, 1.0, 0.35], ["Si", 0.6667, 0.3333, 0.35], ["Si", 0.8333, 0.6667, 0.35], ["Si", 0.8333, 0.1667, 0.35], ["C", 0.1667, 0.6667, 0.3373], ["C", 0.3333, 0.0, 0.3373], ["C", 0.1667, 0.1667, 0.3373], ["C", 0.3333, 0.5, 0.3373], ["C", 0.5, 0.8333, 0.3373], ["C", 0.5, 0.3333, 0.3373], ["C", 0.6667, 0.6667, 0.3373], ["C", 0.8333, 0.0, 0.3373], ["C", 0.6667, 0.1667, 0.3373], ["C", 0.8333, 0.5, 0.3373], ["C", 0.0, 0.8333, 0.3373], ["C", 0.0, 0.3333, 0.3373], ["H", 0.1667, 0.6667, 0.3157], ["H", 0.3333, 0.0, 0.3157], ["H", 0.1667, 0.1667, 0.3157], ["H", 0.3333, 0.5, 0.3157], ["H", 0.5, 0.8333, 0.3157], ["H", 0.5, 0.3333, 0.3157], ["H", 0.6667, 0.6667, 0.3157], ["H", 0.8333, 0.0, 0.3157], ["H", 0.6667, 0.1667, 0.3157], ["H", 0.8333, 0.5, 0.3157], ["H", 0.0, 0.8333, 0.3157], ["H", 0.0, 0.3333, 0.3157], ["Si", 0.0017, 0.5025, 0.9999], ["Si", 0.1661, 0.8334, 0.0001], ["Si", 0.0013, 0.9997, 0.9999], ["Si", 0.1695, 0.3375, 0.9996], ["Si", 0.3351, 0.6687, 0.999], ["Si", 0.3324, 0.1671, 0.0], ["Si", 0.4984, 0.4984, 0.0], ["Si", 0.6686, 0.8342, 0.0011], ["Si", 0.5003, 1.0, 0.0], ["Si", 0.6676, 0.3358, 0.0007], ["Si", 0.8374, 0.6687, 0.9999], ["Si", 0.8328, 0.1697, 0.9994], ["C", 0.1683, 0.6686, 0.0127], ["C", 0.3329, 0.0007, 0.0123], ["C", 0.1664, 0.1684, 0.0122], ["C", 0.3346, 0.5024, 0.0128], ["C", 0.5014, 0.8341, 0.0127], ["C", 0.4987, 0.3321, 0.0129], ["C", 0.6678, 0.6656, 0.0124], ["C", 0.8357, 0.0033, 0.0123], ["C", 0.6663, 0.1677, 0.0124], ["C", 0.8353, 0.5019, 0.0129], ["C", 0.0011, 0.8345, 0.0131], ["C", 0.0011, 0.3349, 0.0121], ["Si", 0.1669, 0.667, 0.0507], ["Si", 0.3332, 0.0001, 0.0507], ["Si", 0.1665, 0.167, 0.0506], ["Si", 0.3335, 0.5006, 0.0507], ["Si", 0.4999, 0.8331, 0.0508], ["Si", 0.4995, 0.3329, 0.0509], ["Si", 0.6668, 0.6662, 0.0507], ["Si", 0.834, 0.001, 0.0507], ["Si", 0.6666, 0.1667, 0.0507], ["Si", 0.834, 0.5007, 0.0509], ["Si", 0.0001, 0.8333, 0.051], ["Si", 0.0003, 0.3336, 0.0505], ["C", 0.1667, 0.5, 0.0634], ["C", 0.3333, 0.8333, 0.0634], ["C", 0.1667, 1.0, 0.0634], ["C", 0.3333, 0.3333, 0.0634], ["C", 0.5, 0.6667, 0.0634], ["C", 0.5, 0.1667, 0.0634], ["C", 0.6667, 0.5, 0.0634], ["C", 0.8333, 0.8333, 0.0634], ["C", 0.6667, 1.0, 0.0634], ["C", 0.8333, 0.3333, 0.0634], ["C", 0.0, 0.6667, 0.0634], ["C", 0.0, 0.1667, 0.0634], ["Si", 0.1667, 0.5, 0.1017], ["Si", 0.3333, 0.8333, 0.1017], ["Si", 0.1667, 1.0, 0.1017], ["Si", 0.3333, 0.3333, 0.1017], ["Si", 0.5, 0.6667, 0.1017], ["Si", 0.5, 0.1667, 0.1017], ["Si", 0.6667, 0.5, 0.1017], ["Si", 0.8333, 0.8333, 0.1017], ["Si", 0.6667, 1.0, 0.1017], ["Si", 0.8333, 0.3333, 0.1017], ["Si", 0.0, 0.6667, 0.1017], ["Si", 0.0, 0.1667, 0.1017], ["C", 0.1667, 0.6667, 0.1144], ["C", 0.3333, 0.0, 0.1144], ["C", 0.1667, 0.1667, 0.1144], ["C", 0.3333, 0.5, 0.1144], ["C", 0.5, 0.8333, 0.1144], ["C", 0.5, 0.3333, 0.1144], ["C", 0.6667, 0.6667, 0.1144], ["C", 0.8333, 0.0, 0.1144], ["C", 0.6667, 0.1667, 0.1144], ["C", 0.8333, 0.5, 0.1144], ["C", 0.0, 0.8333, 0.1144], ["C", 0.0, 0.3333, 0.1144], ["Si", 0.1667, 0.6667, 0.1526], ["Si", 0.3333, 0.0, 0.1526], ["Si", 0.1667, 0.1667, 0.1526], ["Si", 0.3333, 0.5, 0.1526], ["Si", 0.5, 0.8333, 0.1526], ["Si", 0.5, 0.3333, 0.1526], ["Si", 0.6667, 0.6667, 0.1526], ["Si", 0.8333, 0.0, 0.1526], ["Si", 0.6667, 0.1667, 0.1526], ["Si", 0.8333, 0.5, 0.1526], ["Si", 0.0, 0.8333, 0.1526], ["Si", 0.0, 0.3333, 0.1526], ["C", 1.0, 0.5, 0.1651], ["C", 0.1667, 0.8333, 0.1651], ["C", 0.0, 0.0, 0.1651], ["C", 0.1667, 0.3333, 0.1651], ["C", 0.3333, 0.6667, 0.1651], ["C", 0.3333, 0.1667, 0.1651], ["C", 0.5, 0.5, 0.1651], ["C", 0.6667, 0.8333, 0.1651], ["C", 0.5, 1.0, 0.1651], ["C", 0.6667, 0.3333, 0.1651], ["C", 0.8333, 0.6667, 0.1651], ["C", 0.8333, 0.1667, 0.1651], ["Si", 1.0, 0.5, 0.2034], ["Si", 0.1667, 0.8333, 0.2034], ["Si", 0.0, 0.0, 0.2034], ["Si", 0.1667, 0.3333, 0.2034], ["Si", 0.3333, 0.6667, 0.2034], ["Si", 0.3333, 0.1667, 0.2034], ["Si", 0.5, 0.5, 0.2034], ["Si", 0.6667, 0.8333, 0.2034], ["Si", 0.5, 1.0, 0.2034], ["Si", 0.6667, 0.3333, 0.2034], ["Si", 0.8333, 0.6667, 0.2034], ["Si", 0.8333, 0.1667, 0.2034], ["C", 0.1667, 0.6667, 0.2161], ["C", 0.3333, 0.0, 0.2161], ["C", 0.1667, 0.1667, 0.2161], ["C", 0.3333, 0.5, 0.2161], ["C", 0.5, 0.8333, 0.2161], ["C", 0.5, 0.3333, 0.2161], ["C", 0.6667, 0.6667, 0.2161], ["C", 0.8333, 0.0, 0.2161], ["C", 0.6667, 0.1667, 0.2161], ["C", 0.8333, 0.5, 0.2161], ["C", 0.0, 0.8333, 0.2161], ["C", 0.0, 0.3333, 0.2161], ["H", 0.1667, 0.6667, 0.2377], ["H", 0.3333, 0.0, 0.2377], ["H", 0.1667, 0.1667, 0.2377], ["H", 0.3333, 0.5, 0.2377], ["H", 0.5, 0.8333, 0.2377], ["H", 0.5, 0.3333, 0.2377], ["H", 0.6667, 0.6667, 0.2377], ["H", 0.8333, 0.0, 0.2377], ["H", 0.6667, 0.1667, 0.2377], ["H", 0.8333, 0.5, 0.2377], ["H", 0.0, 0.8333, 0.2377], ["H", 0.0, 0.3333, 0.2377], ["N", 0.1817, 0.6547, 0.7423], ["N", 0.0352, 0.1305, 0.7282], ["Nb", 0.841, 0.3445, 0.6116], ["Nb", 0.7319, 0.7732, 0.7209], ["N", 0.7428, 0.3511, 0.7973], ["Nb", 0.0742, 0.8759, 0.6832], ["O", 0.1827, 0.3515, 0.9664], ["O", 0.3161, 0.1625, 0.9664], ["O", 0.2528, 0.9136, 0.7058], ["O", 0.1609, 0.0785, 0.6836], ["O", 0.2447, 0.4053, 0.7303], ["Nb", 0.1308, 0.5227, 0.6557], ["N", 0.9163, 0.8166, 0.7045], ["O", 0.9834, 0.5102, 0.5859], ["O", 0.552, 0.4841, 0.8071], ["N", 0.4553, 0.1709, 0.8247], ["O", 0.1553, 0.3221, 0.5857], ["N", 0.5088, 0.5133, 0.5881], ["N", 0.7347, 0.1931, 0.8962], ["Nb", 0.5463, 0.6224, 0.7834], ["O", 0.2992, 0.6249, 0.6841], ["N", 0.8495, 0.6745, 0.9644], ["N", 0.8308, 0.1922, 0.8347], ["O", 0.9989, 0.8532, 0.9195], ["O", 0.6899, 0.6784, 0.9234], ["Nb", 0.6554, 0.5201, 0.6111], ["O", 0.8546, 0.0139, 0.9235], ["Nb", 0.4472, 0.5603, 0.6695], ["Nb", 0.8664, 0.2711, 0.7994], ["Nb", 0.7341, 0.0611, 0.8622], ["O", 0.9006, 0.0814, 0.6423], ["N", 0.5268, 0.9708, 0.8552], ["N", 0.829, 0.6684, 0.5899], ["Nb", 0.8646, 0.2155, 0.6643], ["O", 0.1985, 0.1627, 0.921], ["O", 0.513, 0.8279, 0.6347], ["O", 0.8833, 0.7168, 0.8641], ["Nb", 0.3479, 0.1736, 0.623], ["Nb", 0.6145, 0.3569, 0.8212], ["O", 0.6967, 0.408, 0.8586], ["O", 0.7227, 0.926, 0.7339], ["O", 0.0037, 0.9851, 0.9666], ["Nb", 0.9813, 0.8928, 0.8746], ["O", 0.1867, 0.1896, 0.6318], ["Nb", 0.0025, 0.7095, 0.6138], ["Nb", 0.8491, 0.1884, 0.9276], ["O", 0.8226, 0.1265, 0.7735], ["N", 0.0214, 0.3429, 0.9204], ["Nb", 0.1804, 0.5029, 0.9394], ["O", 0.1343, 0.6569, 0.6321], ["Nb", 0.814, 0.8407, 0.9414], ["O", 0.1426, 0.8276, 0.5872], ["O", 0.8358, 0.5103, 0.6281], ["O", 0.0627, 0.4149, 0.7907], ["Nb", 0.6679, 0.4961, 0.9437], ["Nb", 0.5322, 0.007, 0.6248], ["Nb", 0.8766, 0.1454, 0.7348], ["O", 0.3295, 0.6603, 0.5855], ["Nb", 0.3952, 0.0423, 0.8543], ["N", 0.8208, 0.4923, 0.9192], ["Nb", 0.0264, 0.1772, 0.6123], ["O", 0.3643, 0.0208, 0.6383], ["O", 0.3328, 0.1644, 0.5858], ["N", 0.8615, 0.976, 0.8678], ["O", 0.6875, 0.8374, 0.9682], ["O", 0.9379, 0.4153, 0.6724], ["O", 0.7916, 0.1363, 0.6976], ["N", 0.0094, 0.5167, 0.9651], ["N", 0.519, 0.3607, 0.918], ["O", 0.9947, 0.0247, 0.5872], ["O", 0.1749, 0.6702, 0.923], ["Nb", 0.1761, 0.0031, 0.9392], ["O", 0.6627, 0.6459, 0.7507], ["O", 0.6734, 0.3544, 0.9681], ["O", 0.5127, 0.8555, 0.9181], ["N", 0.388, 0.389, 0.6845], ["O", 0.8491, 0.1908, 0.5868], ["O", 0.0776, 0.6741, 0.6842], ["O", 0.1623, 0.8379, 0.9665], ["O", 0.0887, 0.3064, 0.6774], ["O", 0.5921, 0.7038, 0.6941], ["O", 0.6323, 0.8117, 0.5875], ["O", 0.3075, 0.9667, 0.923], ["O", 0.4729, 0.173, 0.883], ["Nb", 0.2303, 0.7294, 0.708], ["Nb", 0.9842, 0.6338, 0.9401], ["N", 0.4935, 0.4758, 0.9656], ["O", 0.6748, 0.3538, 0.5867], ["O", 0.3526, 0.5659, 0.7756], ["N", 0.51, 0.0131, 0.5891], ["Nb", 0.3593, 0.3454, 0.9379], ["Nb", 0.6627, 0.3284, 0.8926], ["Nb", 0.3825, 0.8426, 0.9401], ["O", 0.8248, 0.1764, 0.9665], ["O", 0.5163, 0.3317, 0.6317], ["O", 0.1817, 0.9608, 0.8615], ["N", 0.3134, 0.5324, 0.6373], ["N", 0.3304, 0.6699, 0.9646], ["Nb", 0.1647, 0.4817, 0.7561], ["O", 0.0162, 0.8257, 0.6433], ["O", 0.3224, 0.4804, 0.9202], ["O", 0.4933, 0.9885, 0.9672], ["Nb", 0.1858, 0.2582, 0.7019], ["O", 0.9741, 0.3508, 0.7394], ["Nb", 0.4586, 0.6569, 0.611], ["N", 0.0055, 0.3511, 0.6285], ["N", 0.7067, 0.1868, 0.6378], ["O", 0.5988, 0.6138, 0.638], ["O", 0.6188, 0.7829, 0.8004]]}, "structure_after_r2scan": {"lattice_angstrom": [[9.228, 5.328, 0.0], [-9.228, 5.328, 0.0], [0.0, 0.0, 49.519]], "sites_fractional": [["Si", 0.9975, 0.5, 0.5531], ["Si", 0.1638, 0.8312, 0.5535], ["Si", 0.9972, 0.0008, 0.5535], ["Si", 0.1654, 0.3316, 0.5532], ["Si", 0.3314, 0.6644, 0.5526], ["Si", 0.3319, 0.1643, 0.5527], ["Si", 0.4999, 0.4996, 0.5528], ["Si", 0.6596, 0.8274, 0.5552], ["Si", 0.501, 0.9996, 0.5545], ["Si", 0.6674, 0.3348, 0.5529], ["Si", 0.8321, 0.6668, 0.5543], ["Si", 0.8339, 0.167, 0.5529], ["C", 0.1651, 0.6659, 0.541], ["C", 0.3323, 0.9975, 0.5415], ["C", 0.1658, 0.165, 0.5406], ["C", 0.3322, 0.498, 0.5406], ["C", 0.4978, 0.8326, 0.5409], ["C", 0.4987, 0.3315, 0.5408], ["C", 0.6668, 0.6666, 0.5408], ["C", 0.8287, 0.9971, 0.5417], ["C", 0.6668, 0.1671, 0.5412], ["C", 0.8325, 0.5012, 0.5403], ["C", 0.9987, 0.8342, 0.5415], ["C", 0.9998, 0.334, 0.5406], ["Si", 0.1664, 0.6665, 0.5026], ["Si", 0.333, 0.999, 0.5029], ["Si", 0.1664, 0.1662, 0.5025], ["Si", 0.3331, 0.4995, 0.5025], ["Si", 0.4998, 0.8334, 0.5029], ["Si", 0.4999, 0.3332, 0.5025], ["Si", 0.667, 0.6669, 0.5028], ["Si", 0.8319, 0.9989, 0.503], ["Si", 0.6667, 0.1666, 0.5028], ["Si", 0.833, 0.5004, 0.5025], ["Si", 0.9994, 0.8333, 0.5029], ["Si", 1.0, 0.3337, 0.5026], ["C", 0.1667, 0.5, 0.49], ["C", 0.3333, 0.8333, 0.49], ["C", 0.1667, 1.0, 0.49], ["C", 0.3333, 0.3333, 0.49], ["C", 0.5, 0.6667, 0.49], ["C", 0.5, 0.1667, 0.49], ["C", 0.6667, 0.5, 0.49], ["C", 0.8333, 0.8333, 0.49], ["C", 0.6667, 1.0, 0.49], ["C", 0.8333, 0.3333, 0.49], ["C", 0.0, 0.6667, 0.49], ["C", 0.0, 0.1667, 0.49], ["Si", 0.1667, 0.5, 0.4517], ["Si", 0.3333, 0.8333, 0.4517], ["Si", 0.1667, 1.0, 0.4517], ["Si", 0.3333, 0.3333, 0.4517], ["Si", 0.5, 0.6667, 0.4517], ["Si", 0.5, 0.1667, 0.4517], ["Si", 0.6667, 0.5, 0.4517], ["Si", 0.8333, 0.8333, 0.4517], ["Si", 0.6667, 1.0, 0.4517], ["Si", 0.8333, 0.3333, 0.4517], ["Si", 0.0, 0.6667, 0.4517], ["Si", 0.0, 0.1667, 0.4517], ["C", 0.1667, 0.6667, 0.439], ["C", 0.3333, 0.0, 0.439], ["C", 0.1667, 0.1667, 0.439], ["C", 0.3333, 0.5, 0.439], ["C", 0.5, 0.8333, 0.439], ["C", 0.5, 0.3333, 0.439], ["C", 0.6667, 0.6667, 0.439], ["C", 0.8333, 0.0, 0.439], ["C", 0.6667, 0.1667, 0.439], ["C", 0.8333, 0.5, 0.439], ["C", 0.0, 0.8333, 0.439], ["C", 0.0, 0.3333, 0.439], ["Si", 0.1667, 0.6667, 0.4009], ["Si", 0.3333, 0.0, 0.4009], ["Si", 0.1667, 0.1667, 0.4009], ["Si", 0.3333, 0.5, 0.4009], ["Si", 0.5, 0.8333, 0.4009], ["Si", 0.5, 0.3333, 0.4009], ["Si", 0.6667, 0.6667, 0.4009], ["Si", 0.8333, 0.0, 0.4009], ["Si", 0.6667, 0.1667, 0.4009], ["Si", 0.8333, 0.5, 0.4009], ["Si", 0.0, 0.8333, 0.4009], ["Si", 0.0, 0.3333, 0.4009], ["C", 1.0, 0.5, 0.3883], ["C", 0.1667, 0.8333, 0.3883], ["C", 0.0, 0.0, 0.3883], ["C", 0.1667, 0.3333, 0.3883], ["C", 0.3333, 0.6667, 0.3883], ["C", 0.3333, 0.1667, 0.3883], ["C", 0.5, 0.5, 0.3883], ["C", 0.6667, 0.8333, 0.3883], ["C", 0.5, 1.0, 0.3883], ["C", 0.6667, 0.3333, 0.3883], ["C", 0.8333, 0.6667, 0.3883], ["C", 0.8333, 0.1667, 0.3883], ["Si", 1.0, 0.5, 0.35], ["Si", 0.1667, 0.8333, 0.35], ["Si", 0.0, 0.0, 0.35], ["Si", 0.1667, 0.3333, 0.35], ["Si", 0.3333, 0.6667, 0.35], ["Si", 0.3333, 0.1667, 0.35], ["Si", 0.5, 0.5, 0.35], ["Si", 0.6667, 0.8333, 0.35], ["Si", 0.5, 1.0, 0.35], ["Si", 0.6667, 0.3333, 0.35], ["Si", 0.8333, 0.6667, 0.35], ["Si", 0.8333, 0.1667, 0.35], ["C", 0.1667, 0.6667, 0.3373], ["C", 0.3333, 0.0, 0.3373], ["C", 0.1667, 0.1667, 0.3373], ["C", 0.3333, 0.5, 0.3373], ["C", 0.5, 0.8333, 0.3373], ["C", 0.5, 0.3333, 0.3373], ["C", 0.6667, 0.6667, 0.3373], ["C", 0.8333, 0.0, 0.3373], ["C", 0.6667, 0.1667, 0.3373], ["C", 0.8333, 0.5, 0.3373], ["C", 0.0, 0.8333, 0.3373], ["C", 0.0, 0.3333, 0.3373], ["H", 0.1667, 0.6667, 0.3157], ["H", 0.3333, 0.0, 0.3157], ["H", 0.1667, 0.1667, 0.3157], ["H", 0.3333, 0.5, 0.3157], ["H", 0.5, 0.8333, 0.3157], ["H", 0.5, 0.3333, 0.3157], ["H", 0.6667, 0.6667, 0.3157], ["H", 0.8333, 0.0, 0.3157], ["H", 0.6667, 0.1667, 0.3157], ["H", 0.8333, 0.5, 0.3157], ["H", 0.0, 0.8333, 0.3157], ["H", 0.0, 0.3333, 0.3157], ["Si", 0.0019, 0.502, 0.9998], ["Si", 0.1657, 0.8325, 0.0002], ["Si", 0.0014, 0.9989, 0.9999], ["Si", 0.1707, 0.337, 0.9997], ["Si", 0.335, 0.6678, 0.9992], ["Si", 0.3328, 0.1666, 0.0001], ["Si", 0.5, 0.4982, 0.9998], ["Si", 0.6686, 0.8333, 0.001], ["Si", 0.5003, 0.9994, 0.0002], ["Si", 0.6677, 0.3342, 0.0005], ["Si", 0.8366, 0.6678, 0.9998], ["Si", 0.8326, 0.1681, 0.9992], ["C", 0.1683, 0.6681, 0.0127], ["C", 0.3331, 0.0001, 0.0123], ["C", 0.1667, 0.1677, 0.0121], ["C", 0.3355, 0.5018, 0.0127], ["C", 0.5018, 0.8337, 0.0126], ["C", 0.4994, 0.3315, 0.0128], ["C", 0.6679, 0.6655, 0.0124], ["C", 0.8357, 0.0023, 0.0121], ["C", 0.6667, 0.1669, 0.0123], ["C", 0.835, 0.5008, 0.0127], ["C", 0.0009, 0.8337, 0.0131], ["C", 0.0014, 0.334, 0.0117], ["Si", 0.1668, 0.6668, 0.0507], ["Si", 0.3331, 1.0, 0.0507], ["Si", 0.1664, 0.1669, 0.0506], ["Si", 0.3338, 0.5005, 0.0507], ["Si", 0.5, 0.833, 0.0507], ["Si", 0.4995, 0.3327, 0.0508], ["Si", 0.6667, 0.666, 0.0507], ["Si", 0.834, 0.0008, 0.0506], ["Si", 0.6666, 0.1666, 0.0507], ["Si", 0.8339, 0.5005, 0.0508], ["Si", 0.9999, 0.833, 0.0509], ["Si", 0.0003, 0.3334, 0.0504], ["C", 0.1667, 0.5, 0.0634], ["C", 0.3333, 0.8333, 0.0634], ["C", 0.1667, 1.0, 0.0634], ["C", 0.3333, 0.3333, 0.0634], ["C", 0.5, 0.6667, 0.0634], ["C", 0.5, 0.1667, 0.0634], ["C", 0.6667, 0.5, 0.0634], ["C", 0.8333, 0.8333, 0.0634], ["C", 0.6667, 1.0, 0.0634], ["C", 0.8333, 0.3333, 0.0634], ["C", 0.0, 0.6667, 0.0634], ["C", 0.0, 0.1667, 0.0634], ["Si", 0.1667, 0.5, 0.1017], ["Si", 0.3333, 0.8333, 0.1017], ["Si", 0.1667, 1.0, 0.1017], ["Si", 0.3333, 0.3333, 0.1017], ["Si", 0.5, 0.6667, 0.1017], ["Si", 0.5, 0.1667, 0.1017], ["Si", 0.6667, 0.5, 0.1017], ["Si", 0.8333, 0.8333, 0.1017], ["Si", 0.6667, 1.0, 0.1017], ["Si", 0.8333, 0.3333, 0.1017], ["Si", 0.0, 0.6667, 0.1017], ["Si", 0.0, 0.1667, 0.1017], ["C", 0.1667, 0.6667, 0.1144], ["C", 0.3333, 0.0, 0.1144], ["C", 0.1667, 0.1667, 0.1144], ["C", 0.3333, 0.5, 0.1144], ["C", 0.5, 0.8333, 0.1144], ["C", 0.5, 0.3333, 0.1144], ["C", 0.6667, 0.6667, 0.1144], ["C", 0.8333, 0.0, 0.1144], ["C", 0.6667, 0.1667, 0.1144], ["C", 0.8333, 0.5, 0.1144], ["C", 0.0, 0.8333, 0.1144], ["C", 0.0, 0.3333, 0.1144], ["Si", 0.1667, 0.6667, 0.1526], ["Si", 0.3333, 0.0, 0.1526], ["Si", 0.1667, 0.1667, 0.1526], ["Si", 0.3333, 0.5, 0.1526], ["Si", 0.5, 0.8333, 0.1526], ["Si", 0.5, 0.3333, 0.1526], ["Si", 0.6667, 0.6667, 0.1526], ["Si", 0.8333, 0.0, 0.1526], ["Si", 0.6667, 0.1667, 0.1526], ["Si", 0.8333, 0.5, 0.1526], ["Si", 0.0, 0.8333, 0.1526], ["Si", 0.0, 0.3333, 0.1526], ["C", 1.0, 0.5, 0.1651], ["C", 0.1667, 0.8333, 0.1651], ["C", 0.0, 0.0, 0.1651], ["C", 0.1667, 0.3333, 0.1651], ["C", 0.3333, 0.6667, 0.1651], ["C", 0.3333, 0.1667, 0.1651], ["C", 0.5, 0.5, 0.1651], ["C", 0.6667, 0.8333, 0.1651], ["C", 0.5, 1.0, 0.1651], ["C", 0.6667, 0.3333, 0.1651], ["C", 0.8333, 0.6667, 0.1651], ["C", 0.8333, 0.1667, 0.1651], ["Si", 1.0, 0.5, 0.2034], ["Si", 0.1667, 0.8333, 0.2034], ["Si", 0.0, 0.0, 0.2034], ["Si", 0.1667, 0.3333, 0.2034], ["Si", 0.3333, 0.6667, 0.2034], ["Si", 0.3333, 0.1667, 0.2034], ["Si", 0.5, 0.5, 0.2034], ["Si", 0.6667, 0.8333, 0.2034], ["Si", 0.5, 1.0, 0.2034], ["Si", 0.6667, 0.3333, 0.2034], ["Si", 0.8333, 0.6667, 0.2034], ["Si", 0.8333, 0.1667, 0.2034], ["C", 0.1667, 0.6667, 0.2161], ["C", 0.3333, 0.0, 0.2161], ["C", 0.1667, 0.1667, 0.2161], ["C", 0.3333, 0.5, 0.2161], ["C", 0.5, 0.8333, 0.2161], ["C", 0.5, 0.3333, 0.2161], ["C", 0.6667, 0.6667, 0.2161], ["C", 0.8333, 0.0, 0.2161], ["C", 0.6667, 0.1667, 0.2161], ["C", 0.8333, 0.5, 0.2161], ["C", 0.0, 0.8333, 0.2161], ["C", 0.0, 0.3333, 0.2161], ["H", 0.1667, 0.6667, 0.2377], ["H", 0.3333, 0.0, 0.2377], ["H", 0.1667, 0.1667, 0.2377], ["H", 0.3333, 0.5, 0.2377], ["H", 0.5, 0.8333, 0.2377], ["H", 0.5, 0.3333, 0.2377], ["H", 0.6667, 0.6667, 0.2377], ["H", 0.8333, 0.0, 0.2377], ["H", 0.6667, 0.1667, 0.2377], ["H", 0.8333, 0.5, 0.2377], ["H", 0.0, 0.8333, 0.2377], ["H", 0.0, 0.3333, 0.2377], ["N", 0.2056, 0.6158, 0.7426], ["N", 0.0378, 0.0914, 0.7248], ["Nb", 0.8355, 0.3239, 0.6121], ["Nb", 0.7507, 0.7276, 0.721], ["N", 0.7597, 0.3192, 0.7872], ["Nb", 0.0942, 0.8442, 0.6828], ["O", 0.1878, 0.3526, 0.9664], ["O", 0.3172, 0.1624, 0.9663], ["O", 0.2665, 0.8815, 0.7069], ["O", 0.1696, 0.0444, 0.6817], ["O", 0.2508, 0.3608, 0.7285], ["Nb", 0.1355, 0.5018, 0.657], ["N", 0.9357, 0.7766, 0.7043], ["O", 0.9869, 0.5027, 0.5862], ["O", 0.5957, 0.445, 0.8081], ["N", 0.4753, 0.139, 0.8228], ["O", 0.1556, 0.3158, 0.5859], ["N", 0.5139, 0.5059, 0.5877], ["N", 0.7451, 0.1962, 0.8953], ["Nb", 0.5675, 0.5667, 0.7842], ["O", 0.3174, 0.5952, 0.6853], ["N", 0.8446, 0.6712, 0.9643], ["N", 0.7922, 0.192, 0.8309], ["O", 0.0003, 0.8517, 0.9194], ["O", 0.6916, 0.6741, 0.9223], ["Nb", 0.6608, 0.5101, 0.6103], ["O", 0.8545, 0.0043, 0.9225], ["Nb", 0.4539, 0.5292, 0.6693], ["Nb", 0.8739, 0.2378, 0.7949], ["Nb", 0.7348, 0.0645, 0.8618], ["O", 0.8996, 0.0644, 0.6412], ["N", 0.5247, 0.9595, 0.8595], ["N", 0.8351, 0.6596, 0.5898], ["Nb", 0.8634, 0.1934, 0.6647], ["O", 0.1979, 0.1615, 0.9206], ["O", 0.5099, 0.8143, 0.6347], ["O", 0.8915, 0.7332, 0.8631], ["Nb", 0.3491, 0.1628, 0.6234], ["Nb", 0.6559, 0.3075, 0.8194], ["O", 0.7348, 0.4037, 0.8565], ["O", 0.7357, 0.8811, 0.7311], ["O", 0.0049, 0.9847, 0.9665], ["Nb", 0.988, 0.9054, 0.875], ["O", 0.1863, 0.1777, 0.6314], ["Nb", 0.0088, 0.6856, 0.6125], ["Nb", 0.8488, 0.1785, 0.9276], ["O", 0.826, 0.0762, 0.7723], ["N", 0.0226, 0.335, 0.9222], ["Nb", 0.1832, 0.5032, 0.9395], ["O", 0.1371, 0.6271, 0.6318], ["Nb", 0.8102, 0.8318, 0.9414], ["O", 0.146, 0.8165, 0.587], ["O", 0.8348, 0.4929, 0.628], ["O", 0.0795, 0.376, 0.7909], ["Nb", 0.6669, 0.4874, 0.9433], ["Nb", 0.5292, 0.9925, 0.6249], ["Nb", 0.8803, 0.1047, 0.7338], ["O", 0.3312, 0.6509, 0.5857], ["Nb", 0.4004, 0.0384, 0.8554], ["N", 0.8259, 0.4939, 0.9186], ["Nb", 0.0272, 0.1659, 0.6119], ["O", 0.3643, 0.0082, 0.6384], ["O", 0.3331, 0.1575, 0.5861], ["N", 0.8672, 0.9902, 0.8658], ["O", 0.6841, 0.8321, 0.9679], ["O", 0.9377, 0.3913, 0.673], ["O", 0.7903, 0.1103, 0.6981], ["N", 0.009, 0.5168, 0.9649], ["N", 0.5185, 0.361, 0.9181], ["O", 0.9953, 0.0159, 0.5867], ["O", 0.1756, 0.6685, 0.9228], ["Nb", 0.1748, 0.0039, 0.9396], ["O", 0.6858, 0.6047, 0.7513], ["O", 0.672, 0.3477, 0.9677], ["O", 0.5125, 0.8544, 0.919], ["N", 0.3861, 0.3491, 0.6804], ["O", 0.8478, 0.1812, 0.5865], ["O", 0.1063, 0.6436, 0.6838], ["O", 0.1609, 0.8358, 0.9665], ["O", 0.0909, 0.2824, 0.6759], ["O", 0.6095, 0.6469, 0.6945], ["O", 0.6337, 0.8046, 0.5875], ["O", 0.3059, 0.966, 0.9231], ["O", 0.4855, 0.1856, 0.8816], ["Nb", 0.2573, 0.7027, 0.7095], ["Nb", 0.9876, 0.6352, 0.94], ["N", 0.5006, 0.4786, 0.9652], ["O", 0.6766, 0.3454, 0.5862], ["O", 0.3697, 0.5007, 0.7747], ["N", 0.5124, 0.0083, 0.5892], ["Nb", 0.3591, 0.3442, 0.9379], ["Nb", 0.6792, 0.3352, 0.8905], ["Nb", 0.3815, 0.8432, 0.9405], ["O", 0.8235, 0.17, 0.9662], ["O", 0.5218, 0.3185, 0.6305], ["O", 0.1861, 0.968, 0.8627], ["N", 0.3201, 0.5149, 0.637], ["N", 0.3286, 0.6671, 0.9647], ["Nb", 0.1845, 0.4387, 0.757], ["O", 0.028, 0.794, 0.6436], ["O", 0.323, 0.479, 0.92], ["O", 0.4928, 0.9876, 0.9673], ["Nb", 0.1867, 0.222, 0.6992], ["O", 0.9872, 0.3078, 0.7411], ["Nb", 0.4599, 0.6439, 0.611], ["N", 0.0001, 0.334, 0.6286], ["N", 0.7068, 0.1695, 0.6383], ["O", 0.6051, 0.6022, 0.6372], ["O", 0.6299, 0.7294, 0.7998]]}, "definitions": "The barrier for holes is the channel's valence edge less the insulator's, and that for electrons is the insulator's conduction edge less the channel's. By our own rule, the glass's valence edge passes over one filled level for every 20 anions, which in oxides usually puts it 0.2 to 0.7 eV under the highest, and with nitrogen can put it further. Its conduction edge passes over up to as many empty levels that are spread over fewer than ten atoms.", "run_times": ["r²SCAN and HSE06 on the channel's crystal (8 atoms): 8 s on 16 vCPUs (Intel Xeon).", "melt, quench and vibrations of the glass with PET-MAD, 6 runs (102 atoms): 967 to 1,585 s each on 4 vCPUs (AMD EPYC, Intel Xeon).", "r²SCAN relaxation of the glass in the DFT code, 6 runs (102 atoms): 136 to 446 s each on 16 vCPUs (AMD EPYC).", "levels of the glass in the DFT code, once with HSE06 and twice with dielectric-dependent PBE0, 6 runs (102 atoms): 248 to 392 s each on 16 vCPUs (AMD EPYC).", "melt and quench of the insulator on the channel with PET-MAD, 10 runs (277 atoms): 1,302 to 1,869 s each on 16 vCPUs (AMD EPYC).", "r²SCAN relaxation of the stack in the DFT code, 10 runs (373 atoms): 352 to 1,340 s each on 16 vCPUs (AMD EPYC, Intel Xeon)."]}